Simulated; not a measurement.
{"formula": "TiCu2", "space_group": "Cmcm", "property": "phonon-limited electrical resistivity", "method": {"name": "An attempt at harmonic phonons and their coupling to each spin's electrons by linear response in PBEsol, without spin–orbit coupling", "program": "dft", "known_error": "It leaves out magnons and disorder of the spins, and in our tests it gave 0.24 to 0.79 times the measured resistivities of seven magnets that are ordered at 300 K, and Fe's current a polarisation of 21%, against 77% measured in a film (arXiv:2412.20531)."}, "notes": ["It's in PBEsol since the DFT code's linear response in r²SCAN doesn't take magnets.", "The remaining notes are on the crystal's structure and ground state.", "r²SCAN can give a metal moments that are too large, or that the real one lacks, and can choose the wrong order."], "structure": {"cell": {"a": 7.958, "b": 4.523, "c": 4.374}, "sites": [["Ti", "4c", 0, 0.2044, 0.25], ["Cu", "8g", 0.1733, 0.6871, 0.25]], "relaxed_in": "r²SCAN", "starting_structure": "a calculated one from the Materials Project"}, "values": {"resistivity_300K_microohm_cm": null}, "ground_state": {"method": "r²SCAN", "program": "dft", "energy_above_hull_meV_per_atom": 0, "magnetic_order": "antiferromagnetic"}, "notes_on_the_results": {"notes": ["No value is given. PBEsol loses its moments, so the response would be of another state than the ground state's. Either state may be the real one."]}, "run_times": {"this_property": ["PBEsol single point, 2 runs (12 atoms): 10 s (72 k-points, spin-polarised) and 33 s (630 k-points) on 4 vCPUs (AMD EPYC).", "PBEsol single point (12 atoms, 630 k-points, spin-polarised): 17 s on 16 vCPUs (AMD EPYC).", "PBEsol relaxation (12 atoms, 252 k-points, spin-polarised, 7 steps): 23 s on 16 vCPUs (AMD EPYC).", "Together these used 14 vCPU-minutes."]}}